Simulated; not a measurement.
{"material": "TaGe₂ on InP(001)", "family": "semiconductors under one contact", "design": {"semiconductor": "InP", "face": "(001)", "contact": "TaGe2"}, "name": "TaGe₂ on InP(001)", "semiconductor": "InP", "semiconductor_face": "(001)", "contact": "TaGe2", "contact_structure": "CrSi₂ type", "contact_space_group": "P6_222", "spin": "none, so any magnetic order is left out", "terminating_element": null, "segregated_element": null, "method": "Periodic cells of alternating semiconductor and contact, each with two interfaces and its own orientation of the contact, which takes the strain. The learned potential PET-MAD chose each cell's endings and arrangement. Our DFT code then relaxed all but the semiconductor's middle in r²SCAN (PAW, 480 eV). A barrier joins r²SCAN's Fermi level to the bulk's HSE06 band edges through the electrostatic potential in that middle, with spin–orbit coupling in the valence edge. It and the interface energy are means of the cell's two interfaces. The interface energy is against the bulk semiconductor and the strained contact, whose strain energy is the learned potential's, at the chemical potentials given, which are in the middle of any range that is left free, and against the pure element for any added atoms. That with no reservoir has each cell at the potentials that favour it least, of those that the two crystals allow. A relaxation has settled once its forces are under 0.12 eV/Å and the next step promises under 0.03 eV, or once they are under 0.35 eV/Å and two steps have gained under 0.03 eV.", "check_against_measurements": {"summary": "The calculated electron barriers were compared with 84 published values, for cleanly laid metals and a few silicides on 16 semiconductors, and their difference between two semiconductors under one contact was 0.42 eV off (root mean square), or 0.38 eV without two partly finished cases. Diamond, SiC, GaN and ZnO were then set aside, as their barriers had been 0.6 to 1.2 eV off in separate checks of changing the contact, and on the other eleven it was 0.30 eV off, against 0.58 eV for predicting none, with barriers that were 0.16 eV too low on average, and nearly 0.4 eV on ZnS, ZnTe and CdTe. The difference between two contacts on one III–V crystal was worse than predicting none, and so was that between two nitrides or other such compounds on Si or Ge. On Ge, counting a later comparison, six of the seven contacts that were calculated under 0.35 eV measure 0.49 to 0.60. The ordered alloys, InAs, GaSb, AlSb, AlP, BP, BAs, BeTe, CdSe, the polar faces of CdS, compound contacts on any of these but Si and Ge, hole barriers, interface energies and the effect of changing the face are unchecked.", "properties": {"electron barrier": {"bar": "missed, with an error in a change of 0.42 eV, against a bar of 0.40 and 1.50 for predicting no change, once two partly finished cases are counted", "least_change_taken_as_resolved": "0.45 eV"}}, "failed": {"a barrier's change between two contacts on one III–V crystal": "an error in a change of 0.22 eV, against a bar of 0.40 and 0.17 for predicting no change", "a barrier's change between two nitrides or other such compounds on Si or Ge": "an error in a change of 0.36 eV, against a bar of 0.40 and 0.26 for predicting no change"}}, "notes": ["every interface is clean and at 0 K; the search lets the outer 3 to 4 Å of each crystal mix, which for a reactive metal can take up most or all of the contact, as that may be only 11 Å thick", "the search is short and can miss the lowest arrangement, and the barriers have no image lowering or band bending", "the k-mesh is shifted to leave out the zone's centre, so states at a band's very edge aren't sampled; a negative barrier means that the Fermi level lies in the band, and its size is rough", "VASP supplied the band edges' small steps from the k-mesh to the true extrema, and the spin–orbit shift"], "caution": "Some of these results are doubtful; see the notes after them.", "electron_barrier_eV": 0.39, "hole_barrier_eV": 0.95, "hse06_band_gap_eV": 1.34, "interface_energy_J_per_m2": 1.05, "interface_energy_with_no_reservoir_J_per_m2": 1.24, "values_are": "means over the cells", "cells_without_a_result": 0, "barrier_standard_error_eV": 0.08, "barrier_standard_error_is": "from the 0.14 eV by which such a contact's cells usually scatter", "chemical_potentials_against_the_elements_eV": {"In": -0.38, "P": -0.38, "Ta": -0.3, "Ge": -0.15}, "cells": [{"contact_face": "(0001)", "contact_strains_percent": [0.8, -3.0], "area_angstrom2": 104.6, "formula": "Ge80In48P49Ta40", "electron_barrier_eV": 0.41, "hole_barrier_eV": 0.93, "interface_energy_J_per_m2": 1.28, "rough_electron_barriers_at_the_semiconductors_upper_and_lower_faces_from_the_field_in_its_middle_eV": [0.62, 0.2], "k_mesh": [4, 2, 1], "largest_force_eV_per_angstrom": 0.182, "relaxation_settled": true, "thickest_mixed_layer_angstrom": 0.0, "contact_atoms": 120, "contact_atoms_over_3.6_angstrom_from_the_semiconductors": 90, "structure_from_the_learned_potential": {"lattice_angstrom": [[-8.349, 0.0, 0.0], [-4.174, -12.523, 0.0], [-0.05, 0.374, 42.703]], "species": ["Ta", "Ta", "Ta", "Ta", "Ge", "Ge", "Ge", "Ge", "Ta", "Ge", "Ge", "Ge", "Ge", "Ge", "Ge", "Ta", "Ta", "Ta", "Ta", "Ge", "Ge", "Ge", "Ge", "Ge", "Ge", "Ge", "Ge", "Ta", "Ge", "Ge", "P", "P", "P", "P", "P", "P", "In", "In", "In", "In", "In", "In", "P", "P", "P", "P", "P", "P", "In", "In", "In", "In", "In", "In", "P", "P", "P", "P", "P", "P", "In", "In", "In", "In", "In", "In", "P", "P", "P", "P", "P", "P", "In", "In", "In", "In", "In", "In", "P", "P", "P", "P", "P", "P", "In", "In", "In", "In", "In", "In", "P", "P", "P", "P", "P", "P", "In", "In", "In", "In", "In", "In", "P", "P", "P", "P", "P", "P", "In", "In", "In", "In", "In", "In", "P", "P", "P", "P", "P", "P", "In", "In", "In", "In", "In", "In", "P", "Ge", "Ge", "Ge", "Ge", "Ge", "Ge", "Ge", "Ge", "Ge", "Ge", "Ta", "Ta", "Ta", "Ta", "Ta", "Ge", "Ge", "Ge", "Ge", "Ge", "Ge", "Ge", "Ta", "Ge", "Ge", "Ge", "Ta", "Ta", "Ta", "Ta", "Ge", "Ge", "Ge", "Ge", "Ge", "Ta", "Ta", "Ta", "Ta", "Ta", "Ge", "Ge", "Ge", "Ge", "Ge", "Ta", "Ta", "Ta", "Ta", "Ta", "Ge", "Ge", "Ge", "Ge", "Ge", "Ge", "Ge", "Ge", "Ge", "Ge", "Ge", "Ge", "Ge", "Ge", "Ge", "Ge", "Ge", "Ge", "Ge", "Ge", "Ta", "Ta", "Ta", "Ta", "Ta", "Ge", "Ge", "Ge", "Ge", "Ge", "Ta", "Ta", "Ta", "Ta", "Ta", "Ge", "Ge", "Ge", "Ge", "Ge"], "cartesian_positions_angstrom": [[-8.301, -2.521, -16.256], [-4.119, -10.014, -16.255], [-8.299, -7.499, -16.233], [-4.124, -5.037, -16.23], [-6.865, -10.017, -16.241], [-2.685, -2.486, -16.241], [-5.547, -2.532, -16.239], [-9.726, -10.044, -16.241], [-4.124, -0.008, -16.209], [-5.562, -7.53, -16.23], [-9.744, -5.034, -16.23], [-2.656, -7.506, -16.223], [-6.838, -5.006, -16.22], [-1.351, -0.028, -16.158], [-6.888, 0.013, -16.155], [-4.117, -7.513, -14.082], [-8.289, -5.017, -14.079], [-4.121, -2.487, -14.029], [-8.294, -10.043, -14.032], [-6.895, -7.544, -13.889], [-6.895, -2.587, -13.89], [-2.713, -4.971, -13.896], [-2.674, 0.009, -13.888], [-11.065, -9.942, -13.896], [-5.57, -0.02, -13.883], [-5.533, -9.936, -13.887], [-1.36, -2.601, -13.885], [-8.296, -0.006, -13.853], [-9.683, -7.586, -13.795], [-5.499, -4.956, -13.781], [-4.152, -10.81, -11.974], [-8.318, -1.717, -11.968], [-4.232, -6.316, -11.956], [-8.393, -6.218, -11.958], [-4.141, -2.018, -11.708], [-8.318, -10.523, -11.713], [-2.129, -6.22, -10.415], [-6.306, -6.312, -10.402], [-2.028, -2.017, -10.314], [-6.208, -10.524, -10.314], [-10.448, -10.491, -10.329], [-6.27, -2.033, -10.322], [-10.472, -8.335, -8.926], [-6.292, -4.193, -8.921], [-6.242, -8.38, -8.893], [-2.064, -4.159, -8.894], [-6.287, 0.0, -8.777], [-2.032, -0.008, -8.752], [-8.365, -8.364, -7.437], [-8.345, -4.203, -7.39], [-4.173, -8.324, -7.391], [-4.186, -4.161, -7.436], [-4.168, -0.0, -7.354], [0.02, -0.001, -7.277], [-8.349, -6.291, -5.926], [-8.345, -2.128, -5.89], [-4.174, -6.237, -5.926], [-4.176, -2.103, -5.912], [-8.351, -10.423, -5.912], [-4.171, -10.4, -5.89], [-6.262, -10.436, -4.428], [-6.262, -6.262, -4.428], [-10.436, -10.436, -4.428], [-2.087, -6.262, -4.428], [-2.087, -2.087, -4.428], [-6.262, -2.087, -4.428], [-6.262, -8.349, -2.952], [-6.262, -4.174, -2.952], [-10.436, -8.349, -2.952], [-2.087, -4.174, -2.952], [-6.262, -12.524, -2.952], [-10.436, -12.524, -2.952], [0.0, 0.0, -1.476], [-4.174, -8.349, -1.476], [-4.174, 0.0, -1.476], [-8.349, -8.349, -1.476], [-8.349, -4.174, -1.476], [-4.174, -4.174, -1.476], [-4.174, -10.436, 0.0], [-4.174, -6.262, 0.0], [-8.349, -10.436, 0.0], [-8.349, -6.262, 0.0], [-8.349, -2.087, 0.0], [-4.174, -2.087, 0.0], [-6.262, -2.087, 1.476], [-10.436, -10.436, 1.476], [-2.087, -2.087, 1.476], [-6.262, -10.436, 1.476], [-6.262, -6.262, 1.476], [-2.087, -6.262, 1.476], [-10.436, -12.524, 2.952], [-10.436, -8.349, 2.952], [-6.262, -12.524, 2.952], [-6.262, -8.349, 2.952], [-6.262, -4.174, 2.952], [-2.087, -4.174, 2.952], [-4.174, -4.174, 4.428], [-4.174, 0.0, 4.428], [-8.349, -4.174, 4.428], [0.0, 0.0, 4.428], [-4.174, -8.349, 4.428], [-8.349, -8.349, 4.428], [-4.176, -2.087, 5.892], [-8.347, -10.456, 5.893], [-8.35, -2.081, 5.874], [-4.173, -10.441, 5.908], [-4.175, -6.253, 5.93], [-8.347, -6.256, 5.934], [-2.097, -6.271, 7.435], [-2.079, -2.067, 7.34], [-6.251, -6.275, 7.438], [-6.273, -2.065, 7.341], [-10.425, -10.452, 7.378], [-6.271, -10.454, 7.381], [-10.409, -8.397, 8.867], [-6.29, -8.4, 8.872], [-6.276, -0.021, 8.879], [-2.072, -0.026, 8.88], [-2.046, -4.108, 8.874], [-6.317, -4.108, 8.874], [-4.184, -3.752, 10.262], [-4.174, -8.865, 10.331], [-8.351, -12.475, 10.374], [-8.352, -7.982, 10.398], [-8.348, -0.514, 10.396], [-8.357, -3.603, 10.397], [-4.172, -6.24, 11.186], [-5.584, -2.117, 12.786], [-2.76, -2.13, 12.79], [-9.713, -9.718, 12.819], [-6.976, -9.734, 12.828], [-2.701, -7.234, 12.826], [-5.642, -7.221, 12.827], [-5.569, -12.091, 12.86], [-11.123, -12.114, 12.869], [-9.727, -4.682, 12.873], [-6.969, -4.708, 12.873], [-8.347, -2.135, 12.96], [-4.171, -9.672, 13.075], [-4.173, -4.636, 13.07], [-8.349, -7.138, 13.085], [-8.348, -12.158, 13.115], [-6.911, -2.156, 15.148], [-1.427, -2.122, 15.15], [-5.621, -9.634, 15.199], [-11.066, -9.66, 15.2], [-5.631, -4.626, 15.204], [-2.713, -4.658, 15.201], [-6.886, -12.184, 15.218], [-4.17, -2.138, 15.188], [-9.799, -12.151, 15.221], [-9.778, -7.129, 15.248], [-6.914, -7.177, 15.248], [-4.17, -7.146, 15.212], [-8.344, -9.654, 15.251], [-4.173, -12.151, 15.242], [-8.346, -4.641, 15.251], [-9.051, -5.907, 17.464], [-4.876, -3.395, 17.433], [-0.71, -0.912, 17.437], [-9.052, -10.929, 17.452], [-4.875, -8.414, 17.442], [-6.254, -5.889, 17.488], [-2.078, -3.386, 17.47], [-6.263, -0.891, 17.474], [-6.255, -10.903, 17.481], [-10.434, -8.406, 17.497], [-3.464, -5.878, 17.442], [-7.625, -3.361, 17.443], [-3.463, -0.882, 17.441], [-11.808, -10.884, 17.452], [-7.634, -8.392, 17.469], [-8.348, -7.147, 19.704], [-4.173, -4.638, 19.699], [-8.348, -2.136, 19.705], [-8.347, -12.162, 19.704], [-4.174, -9.652, 19.708], [-5.57, -7.181, 19.716], [-9.748, -4.667, 19.716], [-5.571, -2.17, 19.717], [-5.569, -12.194, 19.712], [-9.743, -9.689, 19.725], [-6.946, -4.604, 19.715], [-2.77, -2.107, 19.719], [-11.121, -12.128, 19.715], [-6.942, -9.626, 19.727], [-2.773, -7.112, 19.719], [-5.572, -4.615, 21.966], [-1.395, -2.108, 21.974], [-9.749, -12.136, 21.973], [-5.571, -9.629, 21.981], [-9.748, -7.121, 21.966], [-6.941, -7.181, 21.97], [-2.768, -4.675, 21.97], [-6.94, -2.167, 21.98], [-6.938, -12.186, 21.972], [-11.118, -9.689, 21.974], [-4.171, -7.147, 21.988], [-8.344, -4.64, 21.986], [-4.171, -2.135, 21.993], [-4.17, -12.158, 21.992], [-8.344, -9.658, 21.996], [-9.055, -5.888, 24.23], [-4.873, -3.388, 24.237], [-0.712, -0.876, 24.241], [-9.057, -10.91, 24.242], [-4.879, -8.385, 24.235], [-6.257, -5.897, 24.205], [-2.082, -3.392, 24.204], [-6.264, -0.879, 24.228], [-6.249, -10.915, 24.225], [-10.431, -8.401, 24.2], [-3.454, -5.908, 24.242], [-7.631, -3.412, 24.243], [-3.456, -0.882, 24.243], [-11.8, -10.918, 24.247], [-7.636, -8.406, 24.243]]}, "structure_relaxed_in_r2scan": {"lattice_angstrom": [[-8.349, 0.0, 0.0], [-4.174, -12.523, 0.0], [-0.033, 0.376, 42.721]], "species": ["Ta", "Ta", "Ta", "Ta", "Ge", "Ge", "Ge", "Ge", "Ta", "Ge", "Ge", "Ge", "Ge", "Ge", "Ge", "Ta", "Ta", "Ta", "Ta", "Ge", "Ge", "Ge", "Ge", "Ge", "Ge", "Ge", "Ge", "Ta", "Ge", "Ge", "P", "P", "P", "P", "P", "P", "In", "In", "In", "In", "In", "In", "P", "P", "P", "P", "P", "P", "In", "In", "In", "In", "In", "In", "P", "P", "P", "P", "P", "P", "In", "In", "In", "In", "In", "In", "P", "P", "P", "P", "P", "P", "In", "In", "In", "In", "In", "In", "P", "P", "P", "P", "P", "P", "In", "In", "In", "In", "In", "In", "P", "P", "P", "P", "P", "P", "In", "In", "In", "In", "In", "In", "P", "P", "P", "P", "P", "P", "In", "In", "In", "In", "In", "In", "P", "P", "P", "P", "P", "P", "In", "In", "In", "In", "In", "In", "P", "Ge", "Ge", "Ge", "Ge", "Ge", "Ge", "Ge", "Ge", "Ge", "Ge", "Ta", "Ta", "Ta", "Ta", "Ta", "Ge", "Ge", "Ge", "Ge", "Ge", "Ge", "Ge", "Ta", "Ge", "Ge", "Ge", "Ta", "Ta", "Ta", "Ta", "Ge", "Ge", "Ge", "Ge", "Ge", "Ta", "Ta", "Ta", "Ta", "Ta", "Ge", "Ge", "Ge", "Ge", "Ge", "Ta", "Ta", "Ta", "Ta", "Ta", "Ge", "Ge", "Ge", "Ge", "Ge", "Ge", "Ge", "Ge", "Ge", "Ge", "Ge", "Ge", "Ge", "Ge", "Ge", "Ge", "Ge", "Ge", "Ge", "Ge", "Ta", "Ta", "Ta", "Ta", "Ta", "Ge", "Ge", "Ge", "Ge", "Ge", "Ta", "Ta", "Ta", "Ta", "Ta", "Ge", "Ge", "Ge", "Ge", "Ge"], "cartesian_positions_angstrom": [[-8.32, -2.542, -16.251], [-4.123, -9.999, -16.255], [-8.303, -7.475, -16.219], [-4.138, -5.058, -16.218], [-6.865, -10.004, -16.224], [-2.71, -2.483, -16.228], [-5.574, -2.536, -16.224], [-9.735, -10.054, -16.219], [-4.132, -0.007, -16.122], [-5.571, -7.535, -16.195], [-9.748, -5.044, -16.196], [-2.684, -7.498, -16.198], [-6.86, -5.003, -16.195], [-1.368, -0.042, -16.145], [-6.888, 0.023, -16.14], [-4.126, -7.527, -14.032], [-8.3, -4.999, -14.028], [-4.141, -2.483, -14.038], [-8.295, -10.053, -14.037], [-6.929, -7.579, -13.826], [-6.902, -2.561, -13.909], [-2.75, -4.913, -13.833], [-2.644, 0.027, -13.831], [-11.072, -9.952, -13.902], [-5.604, -0.033, -13.788], [-5.536, -9.959, -13.892], [-1.381, -2.583, -13.894], [-8.301, -0.008, -13.833], [-9.672, -7.644, -13.767], [-5.498, -4.925, -13.761], [-4.152, -10.763, -11.958], [-8.341, -1.794, -11.962], [-4.177, -6.304, -11.918], [-8.368, -6.235, -11.918], [-4.166, -1.686, -11.764], [-8.344, -10.851, -11.765], [-2.096, -6.238, -10.374], [-6.271, -6.291, -10.386], [-2.057, -1.996, -10.34], [-6.228, -10.542, -10.348], [-10.443, -10.513, -10.338], [-6.272, -2.014, -10.344], [-10.448, -8.36, -8.933], [-6.271, -4.169, -8.939], [-6.253, -8.393, -8.93], [-2.077, -4.14, -8.92], [-6.301, -0.004, -8.775], [-2.037, -0.004, -8.758], [-8.352, -8.361, -7.431], [-8.343, -4.179, -7.414], [-4.174, -8.349, -7.415], [-4.18, -4.167, -7.43], [-4.174, -0.003, -7.36], [0.01, -0.002, -7.28], [-8.348, -6.272, -5.94], [-8.347, -2.125, -5.888], [-4.175, -6.256, -5.939], [-4.176, -2.105, -5.912], [-8.35, -10.423, -5.912], [-4.173, -10.402, -5.889], [-6.262, -10.436, -4.428], [-6.262, -6.262, -4.428], [-10.436, -10.436, -4.428], [-2.087, -6.262, -4.428], [-2.087, -2.087, -4.428], [-6.262, -2.087, -4.428], [-6.262, -8.349, -2.952], [-6.262, -4.174, -2.952], [-10.436, -8.349, -2.952], [-2.087, -4.174, -2.952], [-6.262, -12.524, -2.952], [-10.436, -12.524, -2.952], [0.0, 0.0, -1.476], [-4.174, -8.349, -1.476], [-4.174, 0.0, -1.476], [-8.349, -8.349, -1.476], [-8.349, -4.174, -1.476], [-4.174, -4.174, -1.476], [-4.174, -10.436, 0.0], [-4.174, -6.262, 0.0], [-8.349, -10.436, 0.0], [-8.349, -6.262, 0.0], [-8.349, -2.087, 0.0], [-4.174, -2.087, 0.0], [-6.262, -2.087, 1.476], [-10.436, -10.436, 1.476], [-2.087, -2.087, 1.476], [-6.262, -10.436, 1.476], [-6.262, -6.262, 1.476], [-2.087, -6.262, 1.476], [-10.436, -12.524, 2.952], [-10.436, -8.349, 2.952], [-6.262, -12.524, 2.952], [-6.262, -8.349, 2.952], [-6.262, -4.174, 2.952], [-2.087, -4.174, 2.952], [-4.174, -4.174, 4.428], [-4.174, 0.0, 4.428], [-8.349, -4.174, 4.428], [0.0, 0.0, 4.428], [-4.174, -8.349, 4.428], [-8.349, -8.349, 4.428], [-4.178, -2.084, 5.888], [-8.35, -10.453, 5.883], [-8.352, -2.081, 5.87], [-4.174, -10.438, 5.898], [-4.172, -6.252, 5.924], [-8.352, -6.254, 5.935], [-2.102, -6.264, 7.443], [-2.082, -2.068, 7.345], [-6.247, -6.268, 7.431], [-6.274, -2.071, 7.344], [-10.424, -10.448, 7.369], [-6.276, -10.45, 7.367], [-10.407, -8.396, 8.861], [-6.282, -8.394, 8.852], [-6.296, -0.016, 8.862], [-2.071, -0.014, 8.864], [-2.053, -4.1, 8.883], [-6.31, -4.11, 8.874], [-4.189, -3.755, 10.298], [-4.174, -8.9, 10.296], [-8.361, -12.439, 10.34], [-8.34, -8.017, 10.391], [-8.358, -0.409, 10.408], [-8.351, -3.614, 10.402], [-4.156, -6.248, 11.186], [-5.524, -2.154, 12.684], [-2.803, -2.198, 12.739], [-9.664, -9.735, 12.798], [-6.994, -9.796, 12.738], [-2.705, -7.304, 12.809], [-5.639, -7.27, 12.796], [-5.526, -12.111, 12.832], [-11.169, -12.122, 12.822], [-9.7, -4.684, 12.844], [-6.979, -4.707, 12.852], [-8.339, -2.157, 12.942], [-4.179, -9.724, 13.048], [-4.163, -4.684, 13.094], [-8.345, -7.17, 13.101], [-8.346, -12.166, 13.102], [-6.904, -2.16, 15.127], [-1.431, -2.106, 15.131], [-5.622, -9.629, 15.178], [-11.067, -9.682, 15.184], [-5.636, -4.595, 15.202], [-2.705, -4.674, 15.206], [-6.884, -12.198, 15.199], [-4.169, -2.134, 15.204], [-9.8, -12.144, 15.205], [-9.773, -7.125, 15.249], [-6.919, -7.179, 15.242], [-4.173, -7.141, 15.178], [-8.345, -9.644, 15.261], [-4.172, -12.136, 15.281], [-8.338, -4.662, 15.278], [-9.052, -5.911, 17.482], [-4.873, -3.398, 17.448], [-0.71, -0.921, 17.451], [-9.053, -10.93, 17.466], [-4.867, -8.413, 17.441], [-6.252, -5.889, 17.508], [-2.077, -3.384, 17.488], [-6.261, -0.898, 17.5], [-6.249, -10.9, 17.502], [-10.423, -8.41, 17.524], [-3.465, -5.88, 17.446], [-7.621, -3.352, 17.446], [-3.454, -0.872, 17.449], [-11.798, -10.874, 17.469], [-7.624, -8.395, 17.482], [-8.339, -7.142, 19.727], [-4.169, -4.643, 19.718], [-8.339, -2.136, 19.728], [-8.339, -12.164, 19.727], [-4.163, -9.647, 19.732], [-5.57, -7.188, 19.729], [-9.751, -4.672, 19.727], [-5.567, -2.174, 19.733], [-5.568, -12.2, 19.726], [-9.738, -9.696, 19.743], [-6.937, -4.592, 19.726], [-2.762, -2.098, 19.73], [-11.112, -12.12, 19.73], [-6.93, -9.62, 19.74], [-2.762, -7.108, 19.732], [-5.573, -4.603, 21.99], [-1.4, -2.099, 22.002], [-9.746, -12.125, 21.996], [-5.569, -9.619, 22.009], [-9.749, -7.112, 21.994], [-6.931, -7.186, 21.995], [-2.759, -4.678, 21.995], [-6.933, -2.172, 22.004], [-6.93, -12.187, 21.994], [-11.105, -9.692, 22.003], [-4.164, -7.144, 22.008], [-8.341, -4.644, 22.003], [-4.167, -2.132, 22.017], [-4.166, -12.16, 22.012], [-8.336, -9.655, 22.019], [-9.058, -5.88, 24.261], [-4.882, -3.385, 24.272], [-0.716, -0.874, 24.27], [-9.056, -10.914, 24.286], [-4.887, -8.381, 24.263], [-6.252, -5.894, 24.23], [-2.076, -3.388, 24.234], [-6.262, -0.873, 24.247], [-6.243, -10.916, 24.249], [-10.431, -8.4, 24.232], [-3.445, -5.908, 24.266], [-7.618, -3.409, 24.265], [-3.449, -0.873, 24.282], [-11.789, -10.919, 24.274], [-7.624, -8.404, 24.277]]}}, {"contact_face": "(10-10)", "contact_strains_percent": [5.1, -1.0], "area_angstrom2": 104.6, "formula": "Ge47In48P55Ta27", "electron_barrier_eV": 0.49, "hole_barrier_eV": 0.85, "interface_energy_J_per_m2": 0.94, "rough_electron_barriers_at_the_semiconductors_upper_and_lower_faces_from_the_field_in_its_middle_eV": [0.55, 0.43], "k_mesh": [4, 2, 1], "largest_force_eV_per_angstrom": 0.089, "relaxation_settled": true, "thickest_mixed_layer_angstrom": 0.5, "contact_atoms": 74, "contact_atoms_over_3.6_angstrom_from_the_semiconductors": 38, "structure_from_the_learned_potential": {"lattice_angstrom": [[8.349, 0.0, 0.0], [0.0, 12.523, 0.0], [1.398, 2.082, 36.694]], "species": ["Ta", "Ta", "Ta", "Ge", "Ge", "Ge", "Ge", "Ge", "Ge", "Ge", "Ge", "Ge", "Ta", "Ta", "Ta", "Ta", "Ta", "Ta", "P", "Ge", "Ge", "P", "P", "P", "P", "P", "P", "In", "In", "In", "In", "In", "In", "P", "P", "P", "P", "P", "P", "In", "In", "In", "In", "In", "In", "P", "P", "P", "P", "P", "P", "In", "In", "In", "In", "In", "In", "P", "P", "P", "P", "P", "P", "In", "In", "In", "In", "In", "In", "P", "P", "P", "P", "P", "P", "In", "In", "In", "In", "In", "In", "P", "P", "P", "P", "P", "P", "In", "In", "In", "In", "In", "In", "P", "P", "P", "P", "P", "P", "In", "In", "In", "In", "In", "In", "P", "P", "P", "P", "P", "P", "In", "In", "In", "In", "In", "In", "P", "P", "P", "P", "P", "P", "Ta", "Ta", "Ta", "Ge", "Ge", "Ge", "Ge", "Ge", "Ge", "Ge", "Ge", "Ge", "Ta", "Ta", "Ta", "Ta", "Ta", "Ta", "Ge", "Ge", "Ge", "Ge", "Ge", "Ge", "Ge", "Ge", "Ge", "Ta", "Ta", "Ta", "Ge", "Ge", "Ge", "Ge", "Ge", "Ge", "Ge", "Ge", "Ge", "Ta", "Ta", "Ta", "Ta", "Ta", "Ta", "Ge", "Ge", "Ge", "Ge", "Ge", "Ge", "Ge", "Ge", "Ge"], "cartesian_positions_angstrom": [[2.078, 12.518, -15.658], [7.594, 4.164, -15.616], [4.917, 8.36, -15.617], [3.734, 5.882, -15.083], [0.43, 6.639, -15.092], [3.184, 2.532, -14.873], [0.982, 9.985, -14.88], [6.458, 1.732, -14.717], [6.059, 10.787, -14.72], [6.258, 6.256, -14.291], [3.482, 10.285, -14.245], [0.684, 2.226, -14.247], [2.45, 7.77, -13.659], [1.706, 4.749, -13.657], [4.413, 0.269, -13.518], [8.107, 12.237, -13.524], [4.973, 3.947, -13.54], [7.536, 8.569, -13.55], [2.086, 12.511, -13.162], [7.579, 4.032, -12.696], [4.928, 8.481, -12.692], [0.574, 6.793, -12.256], [3.587, 5.718, -12.254], [4.307, 10.79, -11.79], [8.224, 1.716, -11.803], [4.327, 2.158, -11.786], [8.203, 10.35, -11.791], [6.258, 6.262, -10.833], [2.069, 10.417, -10.45], [2.109, 2.088, -10.454], [2.08, 6.256, -10.199], [6.298, 10.473, -10.153], [6.23, 2.042, -10.151], [6.265, 4.296, -8.945], [2.089, 12.516, -8.92], [6.262, 8.223, -8.941], [2.016, 4.118, -8.849], [2.157, 8.392, -8.843], [6.267, 12.519, -8.675], [4.111, 12.514, -7.346], [4.181, 4.18, -7.44], [4.246, 8.323, -7.376], [0.069, 12.532, -7.343], [-0.07, 4.197, -7.377], [-0.008, 8.342, -7.435], [4.168, 2.107, -5.917], [4.173, 6.237, -5.911], [4.176, 10.413, -5.898], [0.001, 2.109, -5.898], [0.003, 6.281, -5.91], [0.009, 10.414, -5.914], [6.262, 10.436, -4.428], [6.262, 2.087, -4.428], [6.262, 6.262, -4.428], [2.087, 10.436, -4.428], [2.087, 2.087, -4.428], [2.087, 6.262, -4.428], [6.262, 0.0, -2.952], [6.262, 4.174, -2.952], [6.262, 8.349, -2.952], [2.087, 0.0, -2.952], [2.087, 4.174, -2.952], [2.087, 8.349, -2.952], [0.0, 8.349, -1.476], [0.0, 12.524, -1.476], [0.0, 4.174, -1.476], [4.174, 8.349, -1.476], [4.174, 12.524, -1.476], [4.174, 4.174, -1.476], [0.0, 10.436, 0.0], [0.0, 2.087, 0.0], [0.0, 6.262, 0.0], [4.174, 10.436, 0.0], [4.174, 2.087, 0.0], [4.174, 6.262, 0.0], [2.087, 6.262, 1.476], [2.087, 10.436, 1.476], [2.087, 2.087, 1.476], [6.262, 6.262, 1.476], [6.262, 10.436, 1.476], [6.262, 2.087, 1.476], [2.087, 8.349, 2.952], [2.087, 0.0, 2.952], [2.087, 4.174, 2.952], [6.262, 8.349, 2.952], [6.262, 0.0, 2.952], [6.262, 4.174, 2.952], [4.174, 4.174, 4.428], [4.174, 8.349, 4.428], [4.174, 12.524, 4.428], [0.0, 4.174, 4.428], [0.0, 8.349, 4.428], [0.0, 0.0, 4.428], [4.182, 6.264, 5.892], [4.223, 10.433, 5.913], [4.249, 2.09, 5.908], [-0.075, 6.258, 5.908], [-0.048, 10.438, 5.912], [-0.008, 2.084, 5.891], [6.317, 2.106, 7.459], [6.205, 6.251, 7.46], [6.262, 10.437, 7.496], [2.11, 2.067, 7.288], [2.064, 6.277, 7.288], [2.086, 10.436, 7.298], [1.921, 8.357, 8.742], [2.251, 12.511, 8.744], [2.084, 4.17, 8.717], [6.178, 8.327, 8.996], [6.347, 0.027, 8.991], [6.255, 4.177, 8.995], [3.926, 8.293, 10.288], [0.242, 0.064, 10.293], [0.125, 4.62, 10.308], [4.034, 3.753, 10.327], [4.19, 0.31, 10.446], [8.338, 8.05, 10.458], [3.972, 10.417, 11.858], [0.218, 10.463, 11.87], [3.025, 6.375, 11.953], [1.161, 1.947, 11.974], [6.117, 2.168, 12.186], [6.42, 6.156, 12.18], [0.578, 6.219, 12.707], [3.601, 2.114, 12.712], [6.266, 10.426, 12.836], [7.936, 3.662, 13.074], [4.608, 4.653, 13.091], [2.386, 12.152, 13.096], [1.795, 8.695, 13.113], [5.173, 7.959, 13.166], [7.345, 0.362, 13.198], [2.094, 4.164, 13.937], [4.866, 12.511, 14.023], [7.665, 8.347, 14.014], [0.531, 10.82, 14.591], [3.668, 10.043, 14.574], [0.905, 1.714, 14.631], [3.266, 6.613, 14.613], [6.468, 5.897, 14.714], [6.065, 2.427, 14.724], [3.478, 2.104, 15.438], [0.698, 6.216, 15.434], [6.276, 10.427, 15.505], [2.33, 12.208, 16.05], [5.082, 8.002, 16.052], [7.886, 3.839, 16.095], [1.859, 8.647, 16.032], [4.643, 4.475, 16.086], [7.457, 0.322, 16.098], [4.881, 12.521, 16.836], [7.645, 8.34, 16.823], [2.084, 4.166, 16.831], [3.718, 10.064, 17.437], [6.482, 5.879, 17.51], [0.934, 1.719, 17.508], [0.489, 10.798, 17.462], [3.238, 6.612, 17.463], [6.044, 2.439, 17.53], [3.485, 2.077, 18.202], [6.278, 10.436, 18.226], [0.69, 6.238, 18.219], [2.342, 12.181, 18.928], [5.108, 8.01, 18.871], [7.868, 3.824, 18.971], [7.445, 0.33, 18.957], [1.852, 8.675, 18.86], [4.614, 4.493, 18.954], [4.909, 12.529, 19.704], [7.657, 8.338, 19.69], [2.053, 4.145, 19.699], [0.886, 1.746, 20.406], [3.724, 10.107, 20.266], [6.463, 5.888, 20.348], [0.499, 10.787, 20.331], [3.239, 6.568, 20.278], [6.078, 2.401, 20.418]]}, "structure_relaxed_in_r2scan": {"lattice_angstrom": [[8.349, 0.0, 0.0], [0.0, 12.523, 0.0], [1.422, 2.086, 36.73]], "species": ["Ta", "Ta", "Ta", "Ge", "Ge", "Ge", "Ge", "Ge", "Ge", "Ge", "Ge", "Ge", "Ta", "Ta", "Ta", "Ta", "Ta", "Ta", "P", "Ge", "Ge", "P", "P", "P", "P", "P", "P", "In", "In", "In", "In", "In", "In", "P", "P", "P", "P", "P", "P", "In", "In", "In", "In", "In", "In", "P", "P", "P", "P", "P", "P", "In", "In", "In", "In", "In", "In", "P", "P", "P", "P", "P", "P", "In", "In", "In", "In", "In", "In", "P", "P", "P", "P", "P", "P", "In", "In", "In", "In", "In", "In", "P", "P", "P", "P", "P", "P", "In", "In", "In", "In", "In", "In", "P", "P", "P", "P", "P", "P", "In", "In", "In", "In", "In", "In", "P", "P", "P", "P", "P", "P", "In", "In", "In", "In", "In", "In", "P", "P", "P", "P", "P", "P", "Ta", "Ta", "Ta", "Ge", "Ge", "Ge", "Ge", "Ge", "Ge", "Ge", "Ge", "Ge", "Ta", "Ta", "Ta", "Ta", "Ta", "Ta", "Ge", "Ge", "Ge", "Ge", "Ge", "Ge", "Ge", "Ge", "Ge", "Ta", "Ta", "Ta", "Ge", "Ge", "Ge", "Ge", "Ge", "Ge", "Ge", "Ge", "Ge", "Ta", "Ta", "Ta", "Ta", "Ta", "Ta", "Ge", "Ge", "Ge", "Ge", "Ge", "Ge", "Ge", "Ge", "Ge"], "cartesian_positions_angstrom": [[2.071, 12.539, -15.732], [7.574, 4.139, -15.637], [4.914, 8.373, -15.636], [3.77, 5.924, -15.057], [0.372, 6.596, -15.066], [3.203, 2.509, -14.875], [0.934, 10.009, -14.914], [6.462, 1.703, -14.724], [6.026, 10.803, -14.714], [6.251, 6.26, -14.261], [3.4, 10.304, -14.304], [0.716, 2.212, -14.323], [2.362, 7.766, -13.653], [1.778, 4.767, -13.64], [4.404, 0.26, -13.536], [8.098, 12.232, -13.546], [5.015, 3.956, -13.568], [7.486, 8.571, -13.574], [2.086, 12.458, -13.2], [7.65, 4.013, -12.741], [4.859, 8.503, -12.741], [0.566, 6.854, -12.207], [3.597, 5.667, -12.202], [4.342, 10.782, -11.756], [8.215, 1.709, -11.802], [4.35, 2.157, -11.807], [8.18, 10.34, -11.807], [6.256, 6.274, -10.859], [2.071, 10.416, -10.468], [2.116, 2.083, -10.47], [2.085, 6.257, -10.176], [6.301, 10.467, -10.125], [6.245, 2.05, -10.146], [6.264, 4.313, -8.967], [2.09, 12.514, -8.936], [6.272, 8.207, -8.95], [2.027, 4.103, -8.853], [2.148, 8.404, -8.846], [6.274, 12.526, -8.671], [4.108, 12.512, -7.352], [4.182, 4.183, -7.439], [4.236, 8.318, -7.384], [0.08, 12.534, -7.343], [-0.059, 4.2, -7.388], [-0.001, 8.333, -7.427], [4.17, 2.105, -5.919], [4.172, 6.239, -5.909], [4.178, 10.411, -5.902], [-0.002, 2.112, -5.9], [0.003, 6.275, -5.906], [0.006, 10.415, -5.915], [6.262, 10.436, -4.428], [6.262, 2.087, -4.428], [6.262, 6.262, -4.428], [2.087, 10.436, -4.428], [2.087, 2.087, -4.428], [2.087, 6.262, -4.428], [6.262, 0.0, -2.952], [6.262, 4.174, -2.952], [6.262, 8.349, -2.952], [2.087, 0.0, -2.952], [2.087, 4.174, -2.952], [2.087, 8.349, -2.952], [0.0, 8.349, -1.476], [0.0, 12.524, -1.476], [0.0, 4.174, -1.476], [4.174, 8.349, -1.476], [4.174, 12.524, -1.476], [4.174, 4.174, -1.476], [0.0, 10.436, 0.0], [0.0, 2.087, 0.0], [0.0, 6.262, 0.0], [4.174, 10.436, 0.0], [4.174, 2.087, 0.0], [4.174, 6.262, 0.0], [2.087, 6.262, 1.476], [2.087, 10.436, 1.476], [2.087, 2.087, 1.476], [6.262, 6.262, 1.476], [6.262, 10.436, 1.476], [6.262, 2.087, 1.476], [2.087, 8.349, 2.952], [2.087, 0.0, 2.952], [2.087, 4.174, 2.952], [6.262, 8.349, 2.952], [6.262, 0.0, 2.952], [6.262, 4.174, 2.952], [4.174, 4.174, 4.428], [4.174, 8.349, 4.428], [4.174, 12.524, 4.428], [0.0, 4.174, 4.428], [0.0, 8.349, 4.428], [0.0, 0.0, 4.428], [4.188, 6.264, 5.896], [4.226, 10.432, 5.915], [4.231, 2.092, 5.905], [-0.057, 6.256, 5.906], [-0.051, 10.44, 5.915], [-0.015, 2.085, 5.895], [6.299, 2.104, 7.448], [6.224, 6.244, 7.448], [6.263, 10.435, 7.507], [2.099, 2.073, 7.303], [2.074, 6.272, 7.305], [2.088, 10.435, 7.293], [1.947, 8.364, 8.748], [2.229, 12.506, 8.746], [2.083, 4.171, 8.749], [6.224, 8.308, 8.996], [6.305, 0.04, 8.993], [6.258, 4.174, 8.984], [3.97, 8.257, 10.261], [0.208, 0.091, 10.262], [0.118, 4.595, 10.324], [4.047, 3.753, 10.326], [4.144, 0.301, 10.471], [8.385, 8.047, 10.478], [3.986, 10.39, 11.819], [0.194, 10.489, 11.829], [3.045, 6.354, 11.919], [1.134, 1.975, 11.937], [6.077, 2.166, 12.127], [6.451, 6.166, 12.126], [0.598, 6.235, 12.711], [3.581, 2.1, 12.708], [6.262, 10.428, 12.822], [7.905, 3.677, 13.103], [4.628, 4.655, 13.1], [2.382, 12.136, 13.142], [1.799, 8.721, 13.155], [5.173, 7.946, 13.167], [7.354, 0.387, 13.173], [2.09, 4.166, 13.958], [4.867, 12.527, 14.071], [7.663, 8.334, 14.063], [0.467, 10.813, 14.543], [3.719, 10.048, 14.542], [0.887, 1.723, 14.6], [3.288, 6.608, 14.585], [6.469, 5.888, 14.693], [6.068, 2.447, 14.697], [3.467, 2.107, 15.415], [0.714, 6.219, 15.425], [6.271, 10.436, 15.501], [2.295, 12.206, 16.058], [5.076, 8.03, 16.083], [7.874, 3.85, 16.125], [1.887, 8.663, 16.042], [4.663, 4.473, 16.112], [7.462, 0.316, 16.121], [4.877, 12.522, 16.86], [7.656, 8.342, 16.862], [2.096, 4.168, 16.849], [3.723, 10.079, 17.463], [6.493, 5.904, 17.512], [0.937, 1.726, 17.522], [0.476, 10.786, 17.473], [3.244, 6.619, 17.482], [6.041, 2.426, 17.536], [3.483, 2.075, 18.191], [6.272, 10.431, 18.25], [0.704, 6.261, 18.232], [2.322, 12.196, 18.919], [5.115, 8.014, 18.881], [7.872, 3.85, 18.958], [7.458, 0.318, 18.96], [1.867, 8.687, 18.86], [4.647, 4.467, 18.957], [4.907, 12.526, 19.701], [7.665, 8.339, 19.714], [2.065, 4.166, 19.688], [0.883, 1.747, 20.444], [3.716, 10.112, 20.331], [6.466, 5.899, 20.378], [0.509, 10.79, 20.366], [3.268, 6.573, 20.34], [6.095, 2.417, 20.444]]}}, {"contact_face": "(10-10)", "contact_strains_percent": [5.1, -1.0], "area_angstrom2": 104.6, "formula": "Ge58In48P54Ta33", "electron_barrier_eV": 0.26, "hole_barrier_eV": 1.07, "interface_energy_J_per_m2": 0.93, "k_mesh": [4, 2, 1], "largest_force_eV_per_angstrom": 0.096, "relaxation_settled": true, "thickest_mixed_layer_angstrom": 0.0, "contact_atoms": 91, "contact_atoms_over_3.6_angstrom_from_the_semiconductors": 59, "structure_from_the_learned_potential": {"lattice_angstrom": [[8.349, 0.0, 0.0], [0.0, 12.523, 0.0], [-2.741, 0.515, 39.924]], "species": ["Ta", "Ta", "Ta", "Ge", "Ge", "Ge", "Ge", "Ge", "Ge", "Ge", "Ge", "Ta", "Ta", "Ta", "Ta", "Ta", "Ta", "Ge", "Ge", "Ge", "P", "P", "P", "P", "P", "In", "In", "In", "In", "In", "In", "P", "P", "P", "P", "P", "P", "In", "In", "In", "In", "In", "In", "P", "P", "P", "P", "P", "P", "In", "In", "In", "In", "In", "In", "P", "P", "P", "P", "P", "P", "In", "In", "In", "In", "In", "In", "P", "P", "P", "P", "P", "P", "In", "In", "In", "In", "In", "In", "P", "P", "P", "P", "P", "P", "In", "In", "In", "In", "In", "In", "P", "P", "P", "P", "P", "P", "In", "In", "In", "In", "In", "In", "P", "P", "P", "P", "P", "P", "In", "In", "In", "In", "In", "In", "P", "P", "P", "P", "P", "P", "P", "Ge", "Ge", "Ge", "Ta", "Ta", "Ta", "Ta", "Ta", "Ta", "Ge", "Ge", "Ge", "Ge", "Ge", "Ge", "Ge", "Ge", "Ta", "Ta", "Ta", "Ge", "Ge", "Ge", "Ge", "Ge", "Ge", "Ge", "Ge", "Ge", "Ta", "Ta", "Ta", "Ta", "Ta", "Ta", "Ge", "Ge", "Ge", "Ge", "Ge", "Ge", "Ge", "Ge", "Ge", "Ta", "Ta", "Ta", "Ge", "Ge", "Ge", "Ge", "Ge", "Ge", "Ge", "Ge", "Ge", "Ta", "Ta", "Ta", "Ta", "Ta", "Ta", "Ge", "Ge", "Ge", "Ge", "Ge", "Ge", "Ge", "Ge", "Ge"], "cartesian_positions_angstrom": [[1.008, 1.826, -15.613], [6.658, 10.073, -15.639], [3.851, 5.977, -15.521], [0.9, 9.87, -15.017], [4.131, 10.444, -14.937], [3.445, 1.486, -14.662], [6.843, 2.102, -14.647], [1.385, 6.311, -14.678], [6.337, 5.768, -14.675], [2.367, 3.899, -13.86], [5.343, 8.109, -13.842], [7.955, 7.877, -13.535], [4.949, 3.614, -13.489], [2.227, 11.615, -13.524], [2.768, 8.564, -13.519], [5.259, 0.031, -13.429], [8.152, 4.315, -13.44], [8.272, 0.546, -13.223], [7.082, 10.501, -12.984], [3.946, 6.033, -12.457], [0.959, 9.68, -12.171], [3.931, 10.537, -12.037], [4.471, 1.839, -11.783], [0.078, 2.426, -11.742], [8.175, 6.134, -11.742], [5.962, 6.217, -10.511], [2.042, 6.251, -10.497], [2.261, 2.08, -10.434], [6.068, 10.484, -10.425], [6.415, 2.178, -10.193], [2.208, 10.42, -10.057], [6.182, 8.342, -8.996], [2.16, 4.181, -8.928], [6.288, 12.51, -8.86], [2.071, 0.065, -8.809], [2.117, 8.228, -8.816], [6.236, 4.282, -8.804], [4.194, 12.534, -7.367], [4.162, 4.183, -7.359], [4.2, 8.326, -7.356], [-0.012, 12.509, -7.327], [0.051, 4.205, -7.438], [-0.059, 8.326, -7.456], [4.175, 2.088, -5.899], [4.181, 6.256, -5.882], [4.178, 10.434, -5.914], [-0.002, 2.114, -5.925], [-0.001, 6.27, -5.928], [-0.004, 10.391, -5.923], [6.262, 10.436, -4.428], [6.262, 2.087, -4.428], [6.262, 6.262, -4.428], [2.087, 10.436, -4.428], [2.087, 2.087, -4.428], [2.087, 6.262, -4.428], [6.262, 0.0, -2.952], [6.262, 4.174, -2.952], [6.262, 8.349, -2.952], [2.087, 0.0, -2.952], [2.087, 4.174, -2.952], [2.087, 8.349, -2.952], [0.0, 8.349, -1.476], [0.0, 12.524, -1.476], [0.0, 4.174, -1.476], [4.174, 8.349, -1.476], [4.174, 12.524, -1.476], [4.174, 4.174, -1.476], [0.0, 10.436, 0.0], [0.0, 2.087, 0.0], [0.0, 6.262, 0.0], [4.174, 10.436, 0.0], [4.174, 2.087, 0.0], [4.174, 6.262, 0.0], [2.087, 6.262, 1.476], [2.087, 10.436, 1.476], [2.087, 2.087, 1.476], [6.262, 6.262, 1.476], [6.262, 10.436, 1.476], [6.262, 2.087, 1.476], [2.087, 8.349, 2.952], [2.087, 0.0, 2.952], [2.087, 4.174, 2.952], [6.262, 8.349, 2.952], [6.262, 0.0, 2.952], [6.262, 4.174, 2.952], [4.174, 4.174, 4.428], [4.174, 8.349, 4.428], [4.174, 12.524, 4.428], [0.0, 4.174, 4.428], [0.0, 8.349, 4.428], [0.0, 0.0, 4.428], [4.206, 6.265, 5.904], [4.144, 10.439, 5.874], [4.136, 2.089, 5.91], [0.06, 6.248, 5.914], [-0.011, 10.442, 5.912], [-0.026, 2.08, 5.95], [6.201, 2.096, 7.404], [6.306, 6.221, 7.354], [6.212, 10.498, 7.337], [2.076, 2.105, 7.43], [2.143, 6.278, 7.407], [2.09, 10.398, 7.369], [6.447, 8.38, 8.698], [1.952, 12.469, 8.853], [6.232, 4.162, 8.901], [5.968, 12.534, 8.896], [2.212, 4.21, 8.911], [2.274, 8.354, 8.932], [8.121, 12.471, 10.226], [0.058, 4.315, 10.274], [4.495, 8.205, 10.288], [0.103, 8.6, 10.282], [3.906, 12.181, 10.5], [4.267, 4.173, 10.622], [8.22, 2.104, 11.582], [8.204, 6.519, 11.706], [8.227, 10.592, 11.91], [5.024, 6.323, 11.942], [4.702, 10.11, 11.93], [2.585, 3.982, 12.651], [2.77, 0.614, 12.659], [6.528, 2.459, 13.056], [1.416, 7.064, 13.324], [3.106, 9.322, 13.539], [6.472, 10.331, 13.715], [6.806, 6.734, 13.739], [1.062, 2.099, 13.78], [1.378, 11.302, 13.797], [4.112, 2.522, 13.918], [3.628, 5.952, 13.913], [5.215, 0.08, 14.168], [8.066, 4.424, 14.387], [0.078, 8.882, 14.891], [7.77, 12.527, 14.927], [4.966, 8.285, 14.963], [5.548, 4.698, 15.156], [2.249, 4.004, 15.328], [2.81, 0.6, 15.323], [6.716, 2.305, 15.889], [1.053, 6.439, 15.922], [3.907, 10.69, 15.918], [6.854, 6.862, 16.548], [1.28, 10.995, 16.525], [4.152, 2.596, 16.668], [6.522, 10.292, 16.493], [0.896, 1.979, 16.645], [3.67, 6.23, 16.61], [2.482, 8.6, 17.102], [5.339, 0.178, 17.19], [8.047, 4.406, 17.214], [7.859, 12.424, 18.036], [2.272, 4.052, 18.077], [5.045, 8.267, 17.97], [8.299, 8.879, 17.97], [2.754, 0.57, 18.078], [5.503, 4.731, 18.045], [1.124, 6.485, 18.727], [3.888, 10.661, 18.702], [6.681, 2.31, 18.733], [6.455, 10.304, 19.393], [0.886, 1.949, 19.485], [3.658, 6.127, 19.457], [1.357, 11.012, 19.418], [4.137, 2.675, 19.497], [6.898, 6.848, 19.423], [2.505, 8.569, 20.076], [5.284, 0.222, 20.122], [8.063, 4.396, 20.12], [8.296, 8.88, 20.8], [2.728, 0.534, 20.887], [5.51, 4.728, 20.865], [7.851, 12.426, 20.832], [2.28, 4.087, 20.882], [5.072, 8.263, 20.808], [3.895, 10.662, 21.494], [6.678, 2.311, 21.529], [1.104, 6.479, 21.531], [0.889, 1.968, 22.272], [3.65, 6.142, 22.262], [6.454, 10.305, 22.185], [1.336, 10.993, 22.217], [4.126, 2.663, 22.312], [6.911, 6.836, 22.236], [2.537, 8.555, 23.016], [5.259, 0.211, 23.065], [8.043, 4.413, 23.087], [7.83, 12.427, 23.671], [2.234, 4.031, 23.736], [5.1, 8.164, 23.684], [2.742, 0.64, 23.81], [5.479, 4.812, 23.733], [8.335, 8.919, 23.652]]}, "structure_relaxed_in_r2scan": {"lattice_angstrom": [[8.349, 0.0, 0.0], [0.0, 12.523, 0.0], [-2.691, 0.584, 39.915]], "species": ["Ta", "Ta", "Ta", "Ge", "Ge", "Ge", "Ge", "Ge", "Ge", "Ge", "Ge", "Ta", "Ta", "Ta", "Ta", "Ta", "Ta", "Ge", "Ge", "Ge", "P", "P", "P", "P", "P", "In", "In", "In", "In", "In", "In", "P", "P", "P", "P", "P", "P", "In", "In", "In", "In", "In", "In", "P", "P", "P", "P", "P", "P", "In", "In", "In", "In", "In", "In", "P", "P", "P", "P", "P", "P", "In", "In", "In", "In", "In", "In", "P", "P", "P", "P", "P", "P", "In", "In", "In", "In", "In", "In", "P", "P", "P", "P", "P", "P", "In", "In", "In", "In", "In", "In", "P", "P", "P", "P", "P", "P", "In", "In", "In", "In", "In", "In", "P", "P", "P", "P", "P", "P", "In", "In", "In", "In", "In", "In", "P", "P", "P", "P", "P", "P", "P", "Ge", "Ge", "Ge", "Ta", "Ta", "Ta", "Ta", "Ta", "Ta", "Ge", "Ge", "Ge", "Ge", "Ge", "Ge", "Ge", "Ge", "Ta", "Ta", "Ta", "Ge", "Ge", "Ge", "Ge", "Ge", "Ge", "Ge", "Ge", "Ge", "Ta", "Ta", "Ta", "Ta", "Ta", "Ta", "Ge", "Ge", "Ge", "Ge", "Ge", "Ge", "Ge", "Ge", "Ge", "Ta", "Ta", "Ta", "Ge", "Ge", "Ge", "Ge", "Ge", "Ge", "Ge", "Ge", "Ge", "Ta", "Ta", "Ta", "Ta", "Ta", "Ta", "Ge", "Ge", "Ge", "Ge", "Ge", "Ge", "Ge", "Ge", "Ge"], "cartesian_positions_angstrom": [[1.002, 1.77, -15.61], [6.592, 10.023, -15.594], [3.823, 5.885, -15.506], [0.838, 9.78, -14.973], [4.066, 10.326, -14.858], [3.467, 1.417, -14.648], [6.759, 2.008, -14.64], [1.315, 6.201, -14.666], [6.327, 5.71, -14.676], [2.318, 3.79, -14.003], [5.289, 8.028, -13.94], [7.919, 7.708, -13.497], [4.93, 3.576, -13.454], [2.153, 11.556, -13.476], [2.659, 8.451, -13.477], [5.154, -0.132, -13.34], [8.077, 4.246, -13.4], [8.384, 0.689, -13.23], [7.388, 10.755, -13.138], [3.92, 5.935, -12.498], [0.881, 9.57, -12.126], [3.859, 10.405, -12.033], [4.448, 1.796, -11.742], [0.066, 2.421, -11.658], [8.229, 6.038, -11.69], [5.948, 6.236, -10.597], [2.101, 6.335, -10.489], [2.278, 2.124, -10.367], [6.123, 10.593, -10.57], [6.376, 2.174, -10.124], [2.17, 10.464, -10.066], [6.203, 8.407, -9.096], [2.183, 4.244, -8.918], [6.292, 12.505, -8.823], [2.067, 0.093, -8.785], [2.12, 8.282, -8.796], [6.233, 4.327, -8.82], [4.194, 12.535, -7.356], [4.182, 4.205, -7.344], [4.248, 8.357, -7.403], [-0.012, 12.525, -7.302], [0.049, 4.241, -7.454], [-0.083, 8.343, -7.485], [4.175, 2.102, -5.892], [4.187, 6.293, -5.887], [4.179, 10.435, -5.906], [-0.001, 2.147, -5.922], [-0.004, 6.294, -5.926], [-0.005, 10.395, -5.914], [6.262, 10.436, -4.428], [6.262, 2.087, -4.428], [6.262, 6.262, -4.428], [2.087, 10.436, -4.428], [2.087, 2.087, -4.428], [2.087, 6.262, -4.428], [6.262, 0.0, -2.952], [6.262, 4.174, -2.952], [6.262, 8.349, -2.952], [2.087, 0.0, -2.952], [2.087, 4.174, -2.952], [2.087, 8.349, -2.952], [0.0, 8.349, -1.476], [0.0, 12.524, -1.476], [0.0, 4.174, -1.476], [4.174, 8.349, -1.476], [4.174, 12.524, -1.476], [4.174, 4.174, -1.476], [0.0, 10.436, 0.0], [0.0, 2.087, 0.0], [0.0, 6.262, 0.0], [4.174, 10.436, 0.0], [4.174, 2.087, 0.0], [4.174, 6.262, 0.0], [2.087, 6.262, 1.476], [2.087, 10.436, 1.476], [2.087, 2.087, 1.476], [6.262, 6.262, 1.476], [6.262, 10.436, 1.476], [6.262, 2.087, 1.476], [2.087, 8.349, 2.952], [2.087, 0.0, 2.952], [2.087, 4.174, 2.952], [6.262, 8.349, 2.952], [6.262, 0.0, 2.952], [6.262, 4.174, 2.952], [4.174, 4.174, 4.428], [4.174, 8.349, 4.428], [4.174, 12.524, 4.428], [0.0, 4.174, 4.428], [0.0, 8.349, 4.428], [0.0, 0.0, 4.428], [4.208, 6.269, 5.899], [4.147, 10.44, 5.871], [4.154, 2.092, 5.912], [0.04, 6.257, 5.899], [-0.014, 10.442, 5.901], [-0.035, 2.08, 5.939], [6.214, 2.097, 7.432], [6.301, 6.209, 7.365], [6.216, 10.507, 7.336], [2.073, 2.091, 7.405], [2.126, 6.298, 7.377], [2.086, 10.424, 7.363], [6.434, 8.382, 8.7], [1.959, 12.481, 8.856], [6.296, 4.176, 8.938], [5.97, 12.523, 8.914], [2.183, 4.221, 8.844], [2.26, 8.372, 8.911], [8.13, 12.481, 10.224], [0.129, 4.336, 10.349], [4.473, 8.268, 10.27], [0.091, 8.611, 10.255], [3.902, 12.21, 10.538], [4.22, 4.314, 10.497], [8.245, 2.105, 11.613], [8.294, 6.578, 11.76], [8.261, 10.582, 11.905], [4.983, 6.38, 11.927], [4.718, 10.11, 11.972], [2.67, 3.981, 12.586], [2.761, 0.54, 12.708], [6.564, 2.544, 13.116], [1.468, 7.123, 13.413], [3.094, 9.344, 13.549], [6.53, 10.332, 13.713], [6.767, 6.687, 13.732], [1.03, 2.062, 13.845], [1.36, 11.29, 13.841], [4.098, 2.525, 13.978], [3.688, 5.903, 13.942], [5.187, 0.04, 14.331], [8.084, 4.443, 14.427], [0.079, 8.891, 14.953], [7.758, 12.482, 15.022], [4.964, 8.271, 14.978], [5.573, 4.648, 15.193], [2.242, 4.0, 15.32], [2.786, 0.575, 15.328], [6.728, 2.269, 15.941], [1.072, 6.414, 15.964], [3.878, 10.676, 15.967], [6.853, 6.862, 16.516], [1.268, 10.956, 16.562], [4.131, 2.617, 16.686], [6.5, 10.307, 16.508], [0.907, 1.969, 16.677], [3.699, 6.218, 16.614], [2.491, 8.574, 17.171], [5.304, 0.193, 17.232], [8.047, 4.397, 17.256], [7.838, 12.454, 18.045], [2.277, 4.087, 18.102], [5.061, 8.271, 17.98], [8.292, 8.845, 17.97], [2.734, 0.512, 18.106], [5.494, 4.676, 18.088], [1.116, 6.48, 18.76], [3.883, 10.637, 18.738], [6.677, 2.302, 18.781], [6.454, 10.291, 19.409], [0.88, 1.962, 19.516], [3.657, 6.122, 19.489], [1.34, 11.017, 19.452], [4.128, 2.644, 19.518], [6.888, 6.822, 19.434], [2.499, 8.568, 20.111], [5.295, 0.2, 20.149], [8.06, 4.398, 20.155], [8.283, 8.865, 20.818], [2.712, 0.513, 20.91], [5.492, 4.716, 20.892], [7.864, 12.424, 20.851], [2.292, 4.073, 20.908], [5.082, 8.261, 20.828], [3.896, 10.652, 21.534], [6.687, 2.305, 21.545], [1.105, 6.482, 21.543], [0.899, 1.964, 22.334], [3.642, 6.153, 22.315], [6.463, 10.317, 22.222], [1.323, 10.972, 22.254], [4.139, 2.632, 22.38], [6.909, 6.809, 22.272], [2.513, 8.581, 23.047], [5.292, 0.197, 23.062], [8.054, 4.408, 23.087], [7.83, 12.408, 23.728], [2.255, 4.041, 23.771], [5.078, 8.164, 23.714], [2.735, 0.595, 23.852], [5.474, 4.789, 23.782], [8.306, 8.885, 23.699]]}}], "notes_on_the_results": {"notes": ["in cells 2 and 3 the two interfaces together are rich in the semiconductor's anions, as the search could choose among a face's endings and add atoms; a real contact with fewer to draw on could have another barrier", "the search could add or remove atoms at the chemical potentials given, as if from a reservoir, and the interface energy includes what that gained; had the two crystals been their only source, with pure elements left over, the same cells would give 1.24 J/m², or less if those elements reacted in turn"]}, "run_times": ["structure search with the learned potential PET-MAD, 3 runs (177 to 217 atoms): 1,175 to 1,350 s each on 16 vCPUs (AMD EPYC).", "r²SCAN relaxation in our DFT code, 2 runs (193 to 217 atoms): 351 to 619 s each on 60 vCPUs (AMD EPYC, Intel Xeon).", "r²SCAN single point in our DFT code (217 atoms): 858 s on 60 vCPUs (Intel Xeon).", "r²SCAN relaxation in our DFT code (177 atoms): 310 s on 16 vCPUs (AMD EPYC).", "r²SCAN single point in our DFT code, 2 runs (177 to 193 atoms): 91 to 111 s each on 60 vCPUs (Intel Xeon)."]}